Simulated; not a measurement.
{"formula": "MnMoO4", "space_group": "P2/c", "property": "the electronic and static permittivities, Born charges and optical vibrations at Γ", "method": {"name": "the dielectric response, starting from the crystal as relaxed in PBE+U (U = 3.9 eV on Mn and 4.38 eV on Mo)", "program": "our DFT code", "run_in": "PBE+U", "as_run": ["Our DFT code calculated the response to a field and the vibrations at Γ by perturbation theory in PBE+U, for the relaxed crystal, in its magnetic order."], "by_quantity": ["birefringence: PBE+U, of the electrons alone, at long wavelengths; in size", "refractive index: PBE+U, of the electrons alone, at long wavelengths"], "in_general": "Perturbation theory gives the electronic permittivity and, except in most magnets, the Born charges. Where it can't take the ground state's functional, another stands in. Harmonic vibrations give the ions' part. Against measurements, r²SCAN's electronic permittivity was typically 5% off (HSE06's 2%), at worst 31% high or 66% low, and the top frequency 3%. Across 120 crystals, r²SCAN's static permittivity was typically 4% off below 20, and 21% above. Our DFT code gives the electrons' response and force constants. A repeat uses VASP. Our own scripts take slopes where runs give only forces or Berry phases, impose symmetry and sum rules, find the modes, and apply Gonze and Lee's formulas.", "caveats": ["This is the dense wolframite form. The usual form is in C2/m, and is calculated apart."]}, "notes": ["Our DFT code calculated the response to a field and the vibrations at Γ by perturbation theory in PBE+U, for the relaxed crystal, in its magnetic order."], "values": {"electronic_permittivity": 5.7, "static_permittivity": 19.1, "refractive_index": 2.388, "birefringence": 0.252, "lowest_optical_vibration_at_Γ_in_cm⁻¹": 78, "highest_vibration_at_Γ_without_the_longitudinal_shift_in_cm⁻¹": 828, "highest_vibration_at_Γ_with_the_longitudinal_shift_in_cm⁻¹": 856}, "structure": {"cell": {"a": 4.884, "b": 5.884, "c": 5.003, "beta": 90.52}, "sites": [["Mn", "2e", 0, 0.1893, 0.25], ["Mo", "2f", 0.5, 0.6845, 0.25], ["O", "4g", 0.2512, 0.129, 0.6038], ["O", "4g", 0.2904, 0.3975, 0.0537]], "relaxed_in": "PBE+U (U = 3.9 eV on Mn and 4.38 eV on Mo)", "starting_structure": "a calculated one from the Materials Project"}, "notes_on_the_results": {"notes": ["Electronic permittivity ε∞, with the ions held: 5.13 along b, and from 5.64 to 6.34 in the plane of a and c, with a mean of 5.70. Well below the gap and above the vibrations, the mean gives a refractive index of 2.388, and the birefringence is 0.252.", "Born charges in e, as means over directions: Mn +2.94 (principal values +2.59, +2.69 and +3.53), Mo +5.92 (principal values +4.99, +5.37 and +7.41), O1 −2.12 (principal values −4.10, −1.34 and −0.90), O2 −2.31 (principal values −3.93, −2.09 and −0.92).", "Static permittivity, with the ions free and the cell held: 14.4 along b, and from 19.2 to 23.6 in the plane of a and c, with a mean of 19.1. Of the 13.4 that the ions add to the mean, 2.35 comes from the vibration at 128 cm⁻¹ (kinetic energy 55% O and 37% Mn), 2.24 from that at 183 cm⁻¹ (61% Mn and 33% O) and 2.04 from that at 252 cm⁻¹ (78% O and 21% Mn). The polar vibrations' mean frequency, weighted by what each adds and taken over inverse squares, is 195 cm⁻¹.", "Optical vibrations at Γ, without the longitudinal shift, run from 78 to 828 cm⁻¹, and number 33. The lowest one's kinetic energy is 64% Mo, 21% Mn and 15% O, and the highest one's 92% O. With the field that a long polar wave brings, the highest frequency in any direction is 856 cm⁻¹, and that vibration's kinetic energy is 79% O and 20% Mo."]}, "run_times": {"this_calculation": ["Our DFT code, PBE+U DFPT Γ-point phonons, permittivity and Born charges with their ground state (12 atoms, 96 k-points, 384-point k-mesh for the field's response in a reduced basis, 800-point k-mesh for the sum of the electric susceptibility, spin-polarised): 6.6 min on 16 vCPUs (AMD EPYC)."]}}